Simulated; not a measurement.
{"pair": "In–Lu", "atomic_numbers": [49, 71], "series": ["Short-range repulsion between In and another atom", "Short-range repulsion between Lu and another atom"], "about": "The energy of two neutral atoms as they're pushed together, over that of the separate atoms in the same method. It sets how an ion scatters and slows in plasma etching, sputtering and implantation. Each value is that of the lowest electronic state found with the nuclei at rest. A real collision can be too fast to stay in that state, and can eject electrons, and in a solid the neighbours change the last few eV.", "method": "All-electron calculations in PySCF, spin-unrestricted, with scalar relativity (spin-free X2C), Gaussian nuclei, density fitting and no spin–orbit coupling. The basis is Dyall's uncontracted all-electron triple-zeta one, to which we added even-tempered diffuse functions, and d and f functions in its gaps. It has no counterpoise correction. Of the functionals, r²SCAN is the main one, and only ωB97M-V has a term for dispersion.", "search": "At each distance r²SCAN searched the spins and the numbers of filled σ, π, δ and φ orbitals, in the like double-zeta basis, with real orbitals and the symmetry C2v. It moved one electron at a time, tried the neighbouring distances' configurations and orbitals, and tried opposite spins on the two atoms. The other methods ranked up to twelve of its configurations within 2 eV of its lowest, in that basis. Its own lowest few and each of theirs were then run in the triple-zeta basis, where each method gives its lowest. They all start from r²SCAN's orbitals, so they can miss a state that it puts higher or lacks, as where Hartree–Fock would part the two spins further, or slide into another of the same symmetry. No solution's stability was tested, so one may be a saddle point, and too high. For each free atom, up to eight within 2 eV were run in every method. A d-block atom was also run from every high-spin filling of its s and d orbitals, and of their hybrids. Under about 100 eV, Hartree–Fock then made a like search of its own for the pair, and gives the lower of its two results. MP2 and CCSD(T) weren't run on that search's states.", "correlated_methods": "CCSD(T) is unrestricted MP2 in the triple-zeta basis, plus the difference between CCSD(T) and MP2 in the double-zeta one, without its highest empty orbitals. For the pair it's the lowest over the configurations that are lowest in r²SCAN, ωB97M-V or MP2. A run with an amplitude over 0.6 has broken down, and isn't counted, for the pair or for an atom. CCSD(T) also needs the same Hartree–Fock determinant in both bases. So under 100 eV it isn't given where a jump in the difference between their MP2 correlation energies suggests otherwise, as at about 0.2% of points. MP2 and CCSD(T) correlate the outer 36 of the 120 electrons, and are given only at distances where a gap still lies between those and the rest. In MP2 tests of four heavy pairs that freeze shallow shells, that raised the repulsion by up to 4% at 20 to 110 eV, and by up to 16% at a few eV.", "formulas": "ZBL, Kr–C and Molière aren't calculations of this pair. They're the general screened Coulomb formulas that simulators of sputtering and implantation use, with the last two on Firsov's screening length, as in SDTrimSP's manual (Mutzke et al., report IPP 2019-02).", "numerical_checks": "A sample of 89 pairs was searched again, about twice as widely. Atoms with open d shells are the hardest to search, and there is one such atom in 39 of those pairs, and two in 14. Of the sample's 1845 distances, the second search was over 0.05 eV lower at 5 (at worst by 0.08 eV, for Mg–La at 2.2 Å, or 4% of its energy of 2.11 eV), and the first at 4 (at worst by 0.12 eV, for Br–Zr at 2 Å, or 7.1% of its energy of -1.67 eV). At 24 test geometries of 12 pairs, a much finer grid, exact integrals on the same density, and dropping fewer nearly dependent functions each moved r²SCAN's repulsion by at most 0.004 eV, and at most 0.7%.", "lab_check": "This sort of pair hasn't been checked against measurements, which we have only for pairs of noble gases. Pairs of noble gases missed our check against 26 curves of 14 pairs, which were fitted to the scattering of fast beams between 1954 and 1974, and mostly come from one review (Leonas, Sov. Phys. Usp. 15, 266 (1973)). At the middles of those curves, from 0.4 to 78 eV, r²SCAN's closest approach is off by a mean 5.4% (the mark was 5%, the signed mean is +3.7% and the worst 13%), CCSD(T)'s by 5.4% and the ZBL formula's by 9.7%. In its changes between pairs, of a mean 0.61 Å, r²SCAN is off by 21% (the mark was a third), with the right sign in 219 of the 222 over 0.1 Å.", "free_atoms_in_r²SCAN": {"In": {"spin": 1, "highest_filled_level_eV": -3.06}, "Lu": {"spin": 1, "highest_filled_level_eV": -2.62}}, "energies_eV": [{"distance_Å": 0.4, "r²SCAN": 7786.7, "LDA": 7768.0, "PBE0": 7781.9, "ωB97M-V": 7787.3, "Hartree–Fock": 7789.9, "ZBL": 8551.7, "Kr–C": 7538.1, "Molière": 9084.1}, {"distance_Å": 0.45, "r²SCAN": 5367.5, "LDA": 5353.5, "PBE0": 5363.9, "ωB97M-V": 5368.3, "Hartree–Fock": 5367.7, "ZBL": 6032.5, "Kr–C": 5255.4, "Molière": 6582.3}, {"distance_Å": 0.5, "r²SCAN": 3781.8, "LDA": 3770.8, "PBE0": 3779.7, "ωB97M-V": 3783.4, "Hartree–Fock": 3782.5, "ZBL": 4353.2, "Kr–C": 3746.9, "Molière": 4841.9}, {"distance_Å": 0.6, "r²SCAN": 2031.6, "LDA": 2024.0, "PBE0": 2030.7, "ωB97M-V": 2033.8, "Hartree–Fock": 2033.4, "ZBL": 2389.5, "Kr–C": 2008.3, "Molière": 2705.7}, {"distance_Å": 0.7, "r²SCAN": 1159.5, "LDA": 1153.5, "PBE0": 1159.2, "ωB97M-V": 1161.7, "Hartree–Fock": 1163.4, "ZBL": 1382.8, "Kr–C": 1135.2, "Molière": 1558.2}, {"distance_Å": 0.8, "r²SCAN": 678.0, "LDA": 673.6, "PBE0": 678.3, "ωB97M-V": 680.4, "Hartree–Fock": 682.7, "ZBL": 832.5, "Kr–C": 666.3, "Molière": 916.6}, {"distance_Å": 0.9, "r²SCAN": 408.7, "LDA": 405.3, "PBE0": 409.3, "ωB97M-V": 410.9, "Hartree–Fock": 413.4, "ZBL": 517.2, "Kr–C": 401.9, "Molière": 547.8}, {"distance_Å": 1.0, "r²SCAN": 255.8, "LDA": 253.1, "PBE0": 256.5, "ωB97M-V": 257.8, "Hartree–Fock": 260.3, "MP2": 254.8, "CCSD(T)": 257.2, "ZBL": 330.0, "Kr–C": 247.3, "Molière": 331.6}, {"distance_Å": 1.1, "r²SCAN": 165.5, "LDA": 163.2, "PBE0": 166.2, "ωB97M-V": 167.3, "Hartree–Fock": 169.4, "MP2": 164.9, "CCSD(T)": 166.8, "ZBL": 215.5, "Kr–C": 154.4, "Molière": 202.7}, {"distance_Å": 1.2, "r²SCAN": 109.1, "LDA": 107.1, "PBE0": 109.8, "ωB97M-V": 110.8, "Hartree–Fock": 112.8, "MP2": 108.7, "CCSD(T)": 110.4, "ZBL": 143.7, "Kr–C": 97.48, "Molière": 124.9}, {"distance_Å": 1.3, "r²SCAN": 72.79, "LDA": 71.08, "PBE0": 73.5, "ωB97M-V": 74.31, "Hartree–Fock": 76.24, "MP2": 72.63, "CCSD(T)": 74.06, "ZBL": 97.71, "Kr–C": 62.1, "Molière": 77.56}, {"distance_Å": 1.4, "r²SCAN": 49.0, "LDA": 47.34, "PBE0": 49.68, "ωB97M-V": 50.2, "Hartree–Fock": 52.17, "MP2": 48.87, "CCSD(T)": 50.08, "ZBL": 67.57, "Kr–C": 39.85, "Molière": 48.43}, {"distance_Å": 1.5, "r²SCAN": 33.18, "LDA": 31.59, "PBE0": 33.69, "ωB97M-V": 34.12, "Hartree–Fock": 36.12, "MP2": 32.98, "CCSD(T)": 34.01, "ZBL": 47.46, "Kr–C": 25.72, "Molière": 30.4}, {"distance_Å": 1.6, "r²SCAN": 22.47, "LDA": 21.09, "PBE0": 22.95, "ωB97M-V": 23.32, "Hartree–Fock": 25.34, "MP2": 22.35, "CCSD(T)": 23.21, "ZBL": 33.81, "Kr–C": 16.68, "Molière": 19.16}, {"distance_Å": 1.8, "r²SCAN": 10.26, "LDA": 9.091, "PBE0": 10.63, "ωB97M-V": 10.79, "Hartree–Fock": 12.59, "MP2": 10.13, "CCSD(T)": 10.64, "ZBL": 17.78, "Kr–C": 7.1, "Molière": 7.702}, {"distance_Å": 2.0, "r²SCAN": 4.167, "LDA": 3.228, "PBE0": 4.454, "ωB97M-V": 4.623, "Hartree–Fock": 6.066, "MP2": 4.126, "CCSD(T)": 4.464, "ZBL": 9.719, "Kr–C": 3.062, "Molière": 3.135}, {"distance_Å": 2.2, "r²SCAN": 1.016, "LDA": 0.262, "PBE0": 1.245, "ωB97M-V": 1.451, "Hartree–Fock": 2.574, "MP2": 1.046, "CCSD(T)": 1.261, "ZBL": 5.468, "Kr–C": 1.334, "Molière": 1.289}, {"distance_Å": 2.4, "r²SCAN": -0.592, "LDA": -1.212, "PBE0": -0.413, "ωB97M-V": -0.166, "Hartree–Fock": 0.642, "MP2": -0.356, "CCSD(T)": -0.378, "ZBL": 3.144, "Kr–C": 0.586, "Molière": 0.534}, {"distance_Å": 2.6, "r²SCAN": -1.335, "LDA": -1.863, "PBE0": -1.195, "ωB97M-V": -0.916, "Hartree–Fock": -0.357, "MP2": -0.978, "CCSD(T)": -1.147, "ZBL": 1.837, "Kr–C": 0.259, "Molière": 0.223}], "closest_approach": {"about": "The turning point of a head-on collision with that energy in the centre-of-mass frame, by interpolating each method's energies.", "values": [{"energy_eV": 1, "distance_Å": {"r²SCAN": 2.201, "LDA": 2.135, "PBE0": 2.222, "ωB97M-V": 2.243, "Hartree–Fock": 2.353, "MP2": 2.205, "CCSD(T)": 2.224, "ZBL": 2.832, "Kr–C": 2.27, "Molière": 2.257}, "formulas'_errors_in_%_of_r²SCAN's_distance": {"ZBL": 28.6, "Kr–C": 3.1, "Molière": 2.5}, "of_the_methods_but_Hartree–Fock": {"spread_in_%_of_r²SCAN's_distance": 4.9, "against_ZBL": "all stop the atoms closer together"}}, {"energy_eV": 3, "distance_Å": {"r²SCAN": 2.06, "LDA": 2.011, "PBE0": 2.075, "ωB97M-V": 2.086, "Hartree–Fock": 2.169, "MP2": 2.058, "CCSD(T)": 2.076, "ZBL": 2.417, "Kr–C": 2.005, "Molière": 2.01}, "formulas'_errors_in_%_of_r²SCAN's_distance": {"ZBL": 17.4, "Kr–C": -2.7, "Molière": -2.4}, "of_the_methods_but_Hartree–Fock": {"spread_in_%_of_r²SCAN's_distance": 3.6, "against_ZBL": "all stop the atoms closer together"}}, {"energy_eV": 10, "distance_Å": {"r²SCAN": 1.806, "LDA": 1.778, "PBE0": 1.815, "ωB97M-V": 1.819, "Hartree–Fock": 1.865, "MP2": 1.803, "CCSD(T)": 1.815, "ZBL": 1.99, "Kr–C": 1.719, "Molière": 1.742}, "formulas'_errors_in_%_of_r²SCAN's_distance": {"ZBL": 10.2, "Kr–C": -4.8, "Molière": -3.5}, "of_the_methods_but_Hartree–Fock": {"spread_in_%_of_r²SCAN's_distance": 2.2, "against_ZBL": "all stop the atoms closer together"}}, {"energy_eV": 30, "distance_Å": {"r²SCAN": 1.526, "LDA": 1.513, "PBE0": 1.53, "ωB97M-V": 1.534, "Hartree–Fock": 1.552, "MP2": 1.524, "CCSD(T)": 1.533, "ZBL": 1.636, "Kr–C": 1.465, "Molière": 1.503}, "formulas'_errors_in_%_of_r²SCAN's_distance": {"ZBL": 7.2, "Kr–C": -4.0, "Molière": -1.5}, "of_the_methods_but_Hartree–Fock": {"spread_in_%_of_r²SCAN's_distance": 1.4, "against_ZBL": "all stop the atoms closer together"}}, {"energy_eV": 100, "distance_Å": {"r²SCAN": 1.221, "LDA": 1.217, "PBE0": 1.223, "ωB97M-V": 1.225, "Hartree–Fock": 1.23, "MP2": 1.221, "CCSD(T)": 1.225, "ZBL": 1.294, "Kr–C": 1.194, "Molière": 1.247}, "formulas'_errors_in_%_of_r²SCAN's_distance": {"ZBL": 5.9, "Kr–C": -2.2, "Molière": 2.1}, "of_the_methods_but_Hartree–Fock": {"spread_in_%_of_r²SCAN's_distance": 0.7, "against_ZBL": "all stop the atoms closer together"}}, {"energy_eV": 300, "distance_Å": {"r²SCAN": 0.965, "LDA": 0.963, "PBE0": 0.966, "ωB97M-V": 0.967, "Hartree–Fock": 0.968, "ZBL": 1.022, "Kr–C": 0.96, "Molière": 1.02}, "formulas'_errors_in_%_of_r²SCAN's_distance": {"ZBL": 5.9, "Kr–C": -0.6, "Molière": 5.7}, "of_the_methods_but_Hartree–Fock": {"spread_in_%_of_r²SCAN's_distance": 0.4, "against_ZBL": "all stop the atoms closer together"}}, {"energy_eV": 1000, "distance_Å": {"r²SCAN": 0.727, "LDA": 0.726, "PBE0": 0.727, "ωB97M-V": 0.728, "Hartree–Fock": 0.728, "ZBL": 0.763, "Kr–C": 0.723, "Molière": 0.783}, "formulas'_errors_in_%_of_r²SCAN's_distance": {"ZBL": 4.9, "Kr–C": -0.5, "Molière": 7.7}, "of_the_methods_but_Hartree–Fock": {"spread_in_%_of_r²SCAN's_distance": 0.2, "against_ZBL": "all stop the atoms closer together"}}, {"energy_eV": 3000, "distance_Å": {"r²SCAN": 0.536, "LDA": 0.535, "PBE0": 0.536, "ωB97M-V": 0.536, "Hartree–Fock": 0.536, "ZBL": 0.561, "Kr–C": 0.534, "Molière": 0.582}, "formulas'_errors_in_%_of_r²SCAN's_distance": {"ZBL": 4.7, "Kr–C": -0.2, "Molière": 8.6}, "of_the_methods_but_Hartree–Fock": {"spread_in_%_of_r²SCAN's_distance": 0.1, "against_ZBL": "all stop the atoms closer together"}}]}, "momentum_transfer_cross_section": {"about": "The classical scattering integral of 1 − cos θ over the impact area, at that energy in the centre-of-mass frame, by our own quadrature. A calculated curve counts only where it's positive, so the pair's attraction is left out. The nuclear stopping is the energy that the moving atom loses to one at rest, integrated over the impact area, and so is that area times half its loss in a head-on collision. It's for the elements' mean masses, and leaves out electronic stopping.", "values": [{"energy_eV": 100, "area_Å²": {"r²SCAN": 5.4, "LDA": 5.35, "PBE0": 5.42, "ωB97M-V": 5.44, "Hartree–Fock": 5.5, "MP2": 5.39, "CCSD(T)": 5.44, "ZBL": 6.04, "Kr–C": 5.06, "Molière": 5.45}, "formulas'_errors_in_%_of_r²SCAN's_area": {"ZBL": 11.8, "Kr–C": -6.3, "Molière": 0.9}, "nuclear_stopping": {"In on Lu": {"energy_in_the_laboratory_eV": 166, "eV_Å²": {"r²SCAN": 428.0, "ZBL": 478.0}}, "Lu on In": {"energy_in_the_laboratory_eV": 252, "eV_Å²": {"r²SCAN": 652.0, "ZBL": 729.0}}}}, {"energy_eV": 300, "area_Å²": {"r²SCAN": 3.43, "LDA": 3.42, "PBE0": 3.44, "ωB97M-V": 3.45, "Hartree–Fock": 3.46, "ZBL": 3.83, "Kr–C": 3.35, "Molière": 3.73}, "formulas'_errors_in_%_of_r²SCAN's_area": {"ZBL": 11.6, "Kr–C": -2.4, "Molière": 8.7}, "nuclear_stopping": {"In on Lu": {"energy_in_the_laboratory_eV": 497, "eV_Å²": {"r²SCAN": 816.0, "ZBL": 911.0}}, "Lu on In": {"energy_in_the_laboratory_eV": 757, "eV_Å²": {"r²SCAN": 1240.0, "ZBL": 1390.0}}}}, {"energy_eV": 1000, "area_Å²": {"r²SCAN": 1.98, "LDA": 1.98, "PBE0": 1.98, "ωB97M-V": 1.99, "Hartree–Fock": 1.99, "ZBL": 2.2, "Kr–C": 1.97, "Molière": 2.28}, "formulas'_errors_in_%_of_r²SCAN's_area": {"ZBL": 10.9, "Kr–C": -0.6, "Molière": 15.2}, "nuclear_stopping": {"In on Lu": {"energy_in_the_laboratory_eV": 1656, "eV_Å²": {"r²SCAN": 1570.0, "ZBL": 1740.0}}, "Lu on In": {"energy_in_the_laboratory_eV": 2524, "eV_Å²": {"r²SCAN": 2390.0, "ZBL": 2650.0}}}}, {"energy_eV": 3000, "area_Å²": {"r²SCAN": 1.12, "LDA": 1.12, "PBE0": 1.12, "ωB97M-V": 1.12, "Hartree–Fock": 1.12, "ZBL": 1.23, "Kr–C": 1.11, "Molière": 1.32}, "formulas'_errors_in_%_of_r²SCAN's_area": {"ZBL": 9.8, "Kr–C": -0.6, "Molière": 17.9}, "nuclear_stopping": {"In on Lu": {"energy_in_the_laboratory_eV": 4969, "eV_Å²": {"r²SCAN": 2660.0, "ZBL": 2930.0}}, "Lu on In": {"energy_in_the_laboratory_eV": 7572, "eV_Å²": {"r²SCAN": 4060.0, "ZBL": 4460.0}}}}]}, "electronic_states": {"about": "In r²SCAN. The screening is the energy as a share of the bare nuclei's repulsion. The spin is the excess of electrons with one spin over those with the other, or 2S. Where S² is well over S(S + 1), the determinant mixes several spin states, and its spin needn't be the true ground state's. Other methods' spins are given where their lowest configuration's differs. A dipole is positive if the second atom's end is. The next configuration's energy is over the lowest's, and is given only where one that was run lies within 1 eV. It has to differ in its numbers of σ, π, δ or φ electrons, or of doubly filled orbitals.", "values": [{"distance_Å": 0.4, "screening": 0.0622, "electrons": "42 σ, 50 π, 24 δ, 4 φ", "spin": 4, "S²": 6.01, "highest_filled_level_eV": -4.17, "dipole_D": -0.97, "next_configuration_eV": 0.88, "starts_tried": 22}, {"distance_Å": 0.45, "screening": 0.0482, "electrons": "43 σ, 50 π, 23 δ, 4 φ", "spin": 4, "S²": 6.01, "highest_filled_level_eV": -4.35, "dipole_D": 0.43, "next_configuration_eV": 0.58, "starts_tried": 28}, {"distance_Å": 0.5, "screening": 0.0377, "electrons": "43 σ, 50 π, 23 δ, 4 φ", "spin": 4, "S²": 6.01, "highest_filled_level_eV": -3.42, "dipole_D": 1.86, "next_configuration_eV": 0.27, "starts_tried": 25}, {"distance_Å": 0.6, "screening": 0.0243, "electrons": "44 σ, 50 π, 22 δ, 4 φ", "spin": 6, "S²": 12.0, "highest_filled_level_eV": -3.75, "dipole_D": -0.76, "spin_in_other_methods": {"ωB97M-V": 4}, "next_configuration_eV": 0.06, "starts_tried": 24}, {"distance_Å": 0.7, "screening": 0.0162, "electrons": "44 σ, 50 π, 22 δ, 4 φ", "spin": 4, "S²": 6.01, "highest_filled_level_eV": -4.29, "dipole_D": 5.07, "next_configuration_eV": 0.81, "starts_tried": 16}, {"distance_Å": 0.8, "screening": 0.0108, "electrons": "44 σ, 50 π, 22 δ, 4 φ", "spin": 4, "S²": 6.01, "highest_filled_level_eV": -4.14, "dipole_D": 4.45, "next_configuration_eV": 0.93, "starts_tried": 23}, {"distance_Å": 0.9, "screening": 0.00734, "electrons": "44 σ, 50 π, 22 δ, 4 φ", "spin": 4, "S²": 6.02, "highest_filled_level_eV": -3.81, "dipole_D": 4.19, "next_configuration_eV": 0.64, "starts_tried": 24}, {"distance_Å": 1.0, "screening": 0.00511, "electrons": "44 σ, 50 π, 22 δ, 4 φ", "spin": 4, "S²": 6.02, "highest_filled_level_eV": -3.51, "dipole_D": 4.18, "next_configuration_eV": 0.35, "starts_tried": 23}, {"distance_Å": 1.1, "screening": 0.00363, "electrons": "45 σ, 50 π, 21 δ, 4 φ", "spin": 4, "S²": 6.01, "highest_filled_level_eV": -4.19, "dipole_D": 1.51, "spin_in_other_methods": {"ωB97M-V": 2}, "next_configuration_eV": 0.13, "starts_tried": 21}, {"distance_Å": 1.2, "screening": 0.00261, "electrons": "45 σ, 50 π, 21 δ, 4 φ", "spin": 4, "S²": 6.01, "highest_filled_level_eV": -4.27, "dipole_D": 2.1, "next_configuration_eV": 0.34, "starts_tried": 24}, {"distance_Å": 1.3, "screening": 0.00189, "electrons": "45 σ, 50 π, 21 δ, 4 φ", "spin": 4, "S²": 6.01, "highest_filled_level_eV": -4.29, "dipole_D": 2.55, "next_configuration_eV": 0.33, "starts_tried": 22}, {"distance_Å": 1.4, "screening": 0.00137, "electrons": "45 σ, 50 π, 21 δ, 4 φ", "spin": 4, "S²": 6.01, "highest_filled_level_eV": -3.94, "dipole_D": 2.77, "spin_in_other_methods": {"LDA": 2, "ωB97M-V": 2, "MP2": 2, "CCSD(T)": 2}, "next_configuration_eV": 0.16, "starts_tried": 21}, {"distance_Å": 1.5, "screening": 0.000994, "electrons": "45 σ, 51 π, 20 δ, 4 φ", "spin": 2, "S²": 2.02, "highest_filled_level_eV": -3.92, "dipole_D": 4.14, "spin_in_other_methods": {"Hartree–Fock": 4}, "next_configuration_eV": 0.06, "starts_tried": 21}, {"distance_Å": 1.6, "screening": 0.000718, "electrons": "45 σ, 51 π, 20 δ, 4 φ", "spin": 2, "S²": 2.02, "highest_filled_level_eV": -3.83, "dipole_D": 3.82, "spin_in_other_methods": {"Hartree–Fock": 4}, "next_configuration_eV": 0.14, "starts_tried": 18}, {"distance_Å": 1.8, "screening": 0.000369, "electrons": "45 σ, 51 π, 20 δ, 4 φ", "spin": 2, "S²": 2.02, "highest_filled_level_eV": -3.62, "dipole_D": 3.42, "next_configuration_eV": 0.02, "starts_tried": 20}, {"distance_Å": 2.0, "screening": 0.000166, "electrons": "46 σ, 50 π, 20 δ, 4 φ", "spin": 2, "S²": 2.09, "highest_filled_level_eV": -4.19, "dipole_D": 1.01, "next_configuration_eV": 0.28, "starts_tried": 20}, {"distance_Å": 2.2, "screening": 4.46e-05, "electrons": "46 σ, 50 π, 20 δ, 4 φ", "spin": 2, "S²": 2.13, "highest_filled_level_eV": -4.27, "dipole_D": 1.31, "next_configuration_eV": 0.65, "starts_tried": 19}, {"distance_Å": 2.4, "screening": -2.84e-05, "electrons": "46 σ, 50 π, 20 δ, 4 φ", "spin": 2, "S²": 2.14, "highest_filled_level_eV": -4.34, "dipole_D": 1.64, "next_configuration_eV": 0.93, "starts_tried": 18}, {"distance_Å": 2.6, "screening": -6.93e-05, "electrons": "46 σ, 50 π, 20 δ, 4 φ", "spin": 2, "S²": 2.13, "highest_filled_level_eV": -4.08, "dipole_D": 1.91, "next_configuration_eV": 0.77, "starts_tried": 17}]}, "convergence_with_the_basis": [{"distance_Å": 0.5, "r²SCAN_eV": {"double_zeta": 3823.2, "triple_zeta": 3781.8, "quadruple_zeta": 3770.5}, "triple_over_quadruple_in_%": 0.3}, {"distance_Å": 1.0, "r²SCAN_eV": {"double_zeta": 261.2, "triple_zeta": 255.8, "quadruple_zeta": 254.3}, "triple_over_quadruple_in_%": 0.6}, {"distance_Å": 1.5, "r²SCAN_eV": {"double_zeta": 33.35, "triple_zeta": 33.18, "quadruple_zeta": 33.0}, "triple_over_quadruple_in_%": 0.5}, {"distance_Å": 2.0, "r²SCAN_eV": {"double_zeta": 4.187, "triple_zeta": 4.167, "quadruple_zeta": 4.154}, "triple_over_quadruple_in_%": 0.3}], "against_VASP": {"about": "How close VASP's PAW files can come. These are other runs than those above: r²SCAN without spin and with Fermi smearing of 0.3 eV, for the pair and its atoms, so that both codes treat spin and occupations alike. The values are free energies. VASP had its PBE-made files, a cubic box of 11 Å and the stated cutoff. Its error is against PySCF with all electrons, and includes those of its frozen cores, its overlapping spheres, its cutoff and its box, and that of PySCF's basis. The box's reached 3.5% in tests with Cs, at 3 eV. VASP's error is given as a percentage only where the all-electron repulsion is over 3 eV. A null is a run that didn't converge or finish, as VASP's may not where its spheres overlap far.", "values": [{"distance_Å": 1.1, "all_electrons_eV": 165.9, "VASP_eV": {"In and Lu_3 at 400 eV": 26.86, "In_d and Lu at 400 eV": 94.66, "In_sv_GW and Lu at 900 eV": 278.4}, "error_in_%": {"In and Lu_3 at 400 eV": -83.8, "In_d and Lu at 400 eV": -42.9, "In_sv_GW and Lu at 900 eV": 67.8}}, {"distance_Å": 1.2, "all_electrons_eV": 109.6, "VASP_eV": {"In and Lu_3 at 400 eV": 19.59, "In_d and Lu at 400 eV": 64.18, "In_sv_GW and Lu at 900 eV": 172.3}, "error_in_%": {"In and Lu_3 at 400 eV": -82.1, "In_d and Lu at 400 eV": -41.5, "In_sv_GW and Lu at 900 eV": 57.2}}, {"distance_Å": 1.3, "all_electrons_eV": 73.31, "VASP_eV": {"In and Lu_3 at 400 eV": 15.31, "In_d and Lu at 400 eV": 49.55, "In_sv_GW and Lu at 900 eV": 106.5}, "error_in_%": {"In and Lu_3 at 400 eV": -79.1, "In_d and Lu at 400 eV": -32.4, "In_sv_GW and Lu at 900 eV": 45.2}}, {"distance_Å": 1.4, "all_electrons_eV": 49.35, "VASP_eV": {"In and Lu_3 at 400 eV": 12.79, "In_d and Lu at 400 eV": 38.52, "In_sv_GW and Lu at 900 eV": 65.72}, "error_in_%": {"In and Lu_3 at 400 eV": -74.1, "In_d and Lu at 400 eV": -21.9, "In_sv_GW and Lu at 900 eV": 33.2}}, {"distance_Å": 1.5, "all_electrons_eV": 33.38, "VASP_eV": {"In and Lu_3 at 400 eV": 11.14, "In_d and Lu at 400 eV": 29.29, "In_sv_GW and Lu at 900 eV": 40.93}, "error_in_%": {"In and Lu_3 at 400 eV": -66.6, "In_d and Lu at 400 eV": -12.3, "In_sv_GW and Lu at 900 eV": 22.6}}, {"distance_Å": 1.6, "all_electrons_eV": 22.67, "VASP_eV": {"In and Lu_3 at 400 eV": 9.763, "In_d and Lu at 400 eV": 21.74, "In_sv_GW and Lu at 900 eV": 26.02}, "error_in_%": {"In and Lu_3 at 400 eV": -56.9, "In_d and Lu at 400 eV": -4.1, "In_sv_GW and Lu at 900 eV": 14.8}}, {"distance_Å": 1.8, "all_electrons_eV": 10.45, "VASP_eV": {"In and Lu_3 at 400 eV": 6.887, "In_d and Lu at 400 eV": 11.0, "In_sv_GW and Lu at 900 eV": 11.16}, "error_in_%": {"In and Lu_3 at 400 eV": -34.1, "In_d and Lu at 400 eV": 5.2, "In_sv_GW and Lu at 900 eV": 6.8}}, {"distance_Å": 2.0, "all_electrons_eV": 4.557, "VASP_eV": {"In and Lu_3 at 400 eV": 3.928, "In_d and Lu at 400 eV": 4.847, "In_sv_GW and Lu at 900 eV": 4.746}, "error_in_%": {"In and Lu_3 at 400 eV": -13.8, "In_d and Lu at 400 eV": 6.4, "In_sv_GW and Lu at 900 eV": 4.2}}, {"distance_Å": 2.2, "all_electrons_eV": 1.56, "VASP_eV": {"In and Lu_3 at 400 eV": 1.556, "In_d and Lu at 400 eV": 1.659, "In_sv_GW and Lu at 900 eV": 1.628}}, {"distance_Å": 2.4, "all_electrons_eV": 0.001, "VASP_eV": {"In and Lu_3 at 400 eV": 0.044, "In_d and Lu at 400 eV": 0.05, "In_sv_GW and Lu at 900 eV": 0.041}}]}, "run_times": ["a free atom's levels in PySCF, in r²SCAN and then Hartree–Fock, to choose its frozen core, 2 runs (1 atoms): 3 to 18 s each on 16 vCPUs (AMD EPYC).", "all-electron runs of a free atom in PySCF: a search of its configurations in r²SCAN, and then LDA, PBE0, ωB97M-V, Hartree–Fock, MP2 and CCSD(T), 2 runs (1 atoms): 30 to 147 s each on 16 vCPUs (AMD EPYC).", "all-electron runs of the pair at each distance in PySCF: a search of its configurations in r²SCAN, and then LDA, PBE0, ωB97M-V, Hartree–Fock, MP2 and CCSD(T) (2 atoms): 15,611 s on 32 vCPUs (AMD EPYC).", "a search of the pair's configurations, in all-electron Hartree–Fock in PySCF (2 atoms): 5,478 s on 32 vCPUs (AMD EPYC).", "all-electron runs of a free atom in PySCF, from each high-spin filling of its s and d orbitals: r²SCAN, LDA, PBE0, ωB97M-V, Hartree–Fock, MP2 and CCSD(T) (1 atoms): 289 s on 16 vCPUs (Intel Xeon).", "all-electron r²SCAN single points without spin in PySCF, of the pair and its atoms (2 atoms): 473 s on 16 vCPUs (AMD EPYC)."]}